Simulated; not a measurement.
{"formula": "Mn2Pd3Au4", "space_group": "C2/m", "property": "plasma frequency and Fermi velocity", "method": {"name": "r²SCAN", "program": "The DFT code and BoltzTraP2 26.3.1", "known_error": "In our tests on 28 metals, its plasma frequencies missed the measured ones by 13% in the median and were mostly too high, most of all in the magnets Fe and FeSn, at 1.7 and 2.6 times the measured."}, "notes": ["BoltzTraP2 interpolated the bands from 1411 irreducible k-points. The sums over the Fermi surface are at 300 K, without spin–orbit coupling. The plasma frequency is Drude's, unscreened. All electrons are taken to have one mean free path λ, which isn't calculated. Correlations that make electrons heavier are left out.", "These are the figures of the magnetic order that is given, and can change much with that order.", "The remaining notes are on the crystal's structure and ground state.", "r²SCAN can give a metal moments that are too large, or that the real one lacks, and can choose the wrong order."], "structure": {"cell": {"a": 12.168, "b": 3.951, "c": 6.347, "beta": 108.86}, "sites": [["Mn", "4i", 0.3394, 0, 0.005], ["Pd", "2a", 0, 0, 0], ["Pd", "4i", 0.116, 0, 0.6826], ["Au", "4i", 0.2218, 0, 0.3186], ["Au", "4i", 0.4461, 0, 0.6689]], "relaxed_in": "r²SCAN", "starting_structure": "a calculated one from the Alexandria database"}, "values": {"plasma_frequency_eV": 4.35, "rms_fermi_velocity_1e5_m_per_s": 6.35, "resistivity_times_mean_free_path_1e-16_ohm_m2": 17.4, "lowest_plasma_frequency_eV": 3.93, "highest_plasma_frequency_eV": 4.64, "resistivity_times_mean_free_path_along_best_axis_1e-16_ohm_m2": 15.5, "resistivity_times_mean_free_path_along_worst_axis_1e-16_ohm_m2": 20.5}, "ground_state": {"method": "r²SCAN", "program": "dft", "energy_above_hull_meV_per_atom": 34, "magnetic_order": "antiferromagnetic"}, "notes_on_the_results": {"notes": ["The plasma frequency is 4.64 eV at 8° from a, 4.45 along b and 3.93 at 8° from the normal to the ab plane, with a root mean square of 4.35. On their own k-mesh, these sums have 0.29 states per eV and atom at the Fermi level.", "The resistivity times λ is 15.5 × 10⁻¹⁶ Ω m² at 8° from a, 16.9 along b and 20.5 at 8° from the normal to the ab plane, with a harmonic mean of 17.4."]}, "run_times": {"this_property": ["r²SCAN single point with band energies, 15 runs (18 atoms, 320 k-points, spin-polarised): from 50 s (bands at 160 k-points) to 3.0 min (bands at 282 k-points) on 16 vCPUs, summing to 31 min.", "BoltzTraP2, band interpolation and Boltzmann transport, 4 runs (18 atoms): from 7 s (12 bands, 86 irreducible k-points) to 22 s (12 bands, 1,411 irreducible k-points) on 4 vCPUs (AMD EPYC), summing to 51 s.", "Together these used 8.3 vCPU-hours."]}}